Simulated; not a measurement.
{"material": "amorphous SiO₂/largely crystalline HfO₂ with an oxide layer of 50% Ca and 50% Ta", "family": "dipole layers between amorphous silica and largely crystalline hafnia", "design": {"dopant": "Ta", "codopant": "Ca", "share": 50}, "added_cations_1e14_per_cm2": {"Ca": 3.63, "Ta": 3.63}, "method": "Learned potentials made this structure. NEP89 quenched the two films, and PET-MAD relaxed them, and then, with every mass set to 25 u, melted the middle of the stack at 5000 K, held it at 3200 K for 4.5 ps, cooled it to 1400 K in 9 ps and then to 100 K, and relaxed it. r²SCAN at 500 eV (PAW, Γ point, dipole correction) then relaxed it for up to 12 steps, towards 0.12 eV/Å. Atoms tagged 0 stayed where the potentials put them, and those tagged 2 moved as one body. The undoped stacks' and crystalline oxides' values were calculated beforehand in the DFT code, with the same PAW files. A threshold shift is the vacuum step of a blank, which is the same stack with a layer of HfO₂, less this stack's.", "check_against_measurements": "This method missed its check: for six elements, differences between mean shifts were 0.32 V off, where 0.25 was allowed and predicting no change gives 0.44. That supports a large change's direction, and not its size. The other quantities are unchecked. No measured shift was compared for Ca.", "limits": "There is no silicon channel, gate metal or fixed charge, and the layer was put at the interface by hand. The potentials have no explicit long-range electrostatics. PET-MAD's energies favour large dipoles more than r²SCAN's do, so it probably exaggerates differences between layers. The slab's free faces can set its gap. The melt's height is fixed by an assumed volume for each oxide, which the added thickness mostly repeats.", "note": "This is one small glass. Its step scatters from glass to glass by 0.6 to 1.2 V, depending on the layer, so only the mean of many is a prediction. A state's shares are as the DFT code divides it among the atoms, and another division would give other shares.", "zero_of_the_shifts": "The blank only adds HfO₂ to HfO₂, which should shift nothing, yet its vacuum step lies 0.26 ± 0.05 V from that of the stack with no layer, for an unknown cause. So the zero of these shifts is unsure by about that much, and those from the blank were mostly more negative than the measured ones.", "threshold_shift_of_all_cells_V": {"mean": -0.554, "standard_error": 0.076, "cells": 128, "mean_from_the_stack_with_no_layer": -0.289}, "r2SCAN": {"vacuum_step_hafnia_less_silica_eV": -2.324, "slab_gap_eV": 3.264, "highest_filled_state_shares": {"O": 0.95, "Si": 0.03, "Hf": 0.0, "Ta": 0.0, "Ca": 0.02}, "lowest_empty_state_shares": {"O": 0.33, "Si": 0.02, "Hf": 0.04, "Ta": 0.6, "Ca": 0.0}, "threshold_shift_V": 0.706, "largest_force_left_eV_per_angstrom": 1.535, "dopants": {"Ca": {"effective_coordination_number": 4.02, "oxygen_bond_angstrom": 2.301, "share_of_its_oxygens_on_Si": 0.47, "share_of_its_oxygens_on_Hf": 0.4}, "Ta": {"effective_coordination_number": 4.4, "oxygen_bond_angstrom": 1.902, "share_of_its_oxygens_on_Si": 0.38, "share_of_its_oxygens_on_Hf": 0.31}}, "Si_O_Si_bridges": 43, "oxygens_on_one_Si": 11, "O_O_bonds": 0}, "structure_from_the_learned_potentials": {"cell_angstrom": [10.5, 10.5, 29.0], "elements": "O O O O Si O Si O O O O O Si O O Si Si Si O Si Si O O O Si O Si O O Si O O O Si O O O O O Si Si O O Si O O O O O Si Si O O O O O O Si Si O Si O O O Si Si O O Si O O Si O O Hf Hf O O O O O O O O O Hf Hf O Hf O Hf Hf Hf Hf O O Hf O Hf O O O O O O O O Hf Hf O Hf Hf Hf O O O Hf O O O O O O Hf O Hf O O O O O O Hf Hf O O O Hf O O O O Hf Hf O Ta O O Ca Ta O O O Ca O O O Ta O Ca O O O O Ca Ta", "tags": "1011000011011110101110010000111011011111000100010111010000001110010100101121121211222112121112222122121112122222112222212112111112122121111222121111111111111111111111", "positions_angstrom": [[5.08, 7.82, 10.397], [8.443, 6.073, 7.843], [7.259, 3.256, 14.138], [7.26, 8.974, 12.05], [9.724, 2.888, 8.324], [2.887, 0.908, 8.028], [4.263, 3.494, 6.996], [10.034, 6.24, 5.833], [0.964, 8.824, 10.068], [2.468, 9.86, 12.303], [4.219, 4.968, 6.33], [10.311, 6.506, 10.203], [3.107, 1.96, 9.364], [5.073, 5.326, 10.177], [3.65, 3.702, 14.242], [7.697, 0.242, 5.854], [3.757, 0.356, 12.001], [8.454, 5.959, 6.21], [7.887, 1.014, 11.539], [4.003, 2.225, 14.673], [7.015, 1.838, 14.893], [3.634, 6.554, 8.191], [2.22, 6.694, 6.027], [9.359, 3.242, 11.834], [1.938, 1.7, 6.942], [7.77, 4.581, 5.619], [6.352, 8.117, 6.113], [4.83, 7.526, 5.969], [7.831, 5.704, 10.238], [7.858, 10.384, 12.657], [6.954, 3.302, 10.568], [3.028, 2.708, 6.24], [8.914, 8.848, 9.077], [9.164, 5.697, 9.297], [8.655, 2.882, 7.137], [9.084, 1.991, 9.51], [5.461, 1.893, 15.359], [1.496, 5.139, 12.444], [1.871, 2.515, 10.171], [8.35, 2.454, 10.909], [7.491, 9.409, 8.497], [9.236, 10.458, 5.41], [0.541, 7.594, 7.928], [2.047, 8.58, 13.192], [6.641, 9.567, 5.381], [3.904, 3.24, 8.589], [10.012, 4.357, 8.959], [6.541, 9.838, 9.726], [6.643, 8.289, 7.696], [4.137, 6.619, 9.756], [6.562, 4.863, 10.827], [3.131, 7.561, 13.857], [7.672, 0.173, 7.488], [0.966, 7.699, 12.337], [0.144, 10.117, 7.695], [0.609, 8.67, 5.526], [5.844, 3.1, 6.825], [0.024, 8.908, 8.776], [0.727, 7.261, 6.327], [7.322, 1.73, 5.302], [1.127, 7.312, 10.732], [3.753, 1.31, 13.313], [2.673, 6.754, 10.531], [1.306, 0.767, 5.77], [0.179, 10.134, 6.065], [5.965, 9.06, 11.008], [0.671, 2.4, 7.743], [6.335, 5.165, 12.4], [3.73, 6.478, 6.594], [7.495, 7.1, 5.567], [3.885, 1.071, 10.555], [7.357, 3.101, 6.208], [4.874, 5.244, 20.024], [10.018, 0.08, 18.126], [7.293, 7.099, 23.27], [0.798, 3.764, 19.529], [4.908, 0.019, 17.977], [8.44, 1.85, 23.698], [2.441, 0.416, 18.475], [8.767, 3.601, 21.885], [7.464, 1.764, 19.728], [10.053, 8.834, 19.997], [3.19, 5.346, 23.696], [0.793, 3.597, 21.692], [0.754, 8.849, 23.651], [0.84, 10.496, 19.604], [8.622, 1.703, 17.984], [8.442, 8.848, 23.698], [6.32, 3.545, 19.547], [6.041, 3.602, 21.686], [3.526, 8.992, 18.387], [3.861, 1.793, 17.915], [0.828, 7.144, 19.506], [7.293, 3.6, 23.272], [3.196, 8.853, 23.695], [6.0, 8.851, 23.639], [4.632, 8.852, 22.165], [10.156, 3.71, 17.857], [9.884, 8.85, 22.176], [3.195, 1.85, 23.694], [7.359, 5.412, 19.557], [3.512, 3.6, 21.877], [7.371, 8.788, 19.822], [4.617, 7.084, 18.233], [2.088, 8.778, 19.846], [3.516, 7.1, 21.885], [3.831, 8.646, 16.269], [4.632, 1.852, 22.165], [7.296, 0.098, 23.272], [0.751, 1.851, 23.653], [9.884, 1.851, 22.177], [2.046, 3.598, 23.275], [6.244, 0.06, 19.567], [1.302, 9.051, 14.607], [8.765, 7.103, 21.88], [5.995, 5.351, 23.642], [2.046, 7.1, 23.276], [6.042, 7.098, 21.684], [0.794, 7.103, 21.691], [2.084, 5.54, 19.394], [3.515, 0.102, 21.878], [3.248, 5.737, 16.365], [8.26, 5.297, 15.919], [2.05, 0.099, 23.277], [4.968, 3.587, 17.956], [6.202, 7.104, 19.551], [1.818, 7.814, 17.59], [10.479, 1.9, 19.973], [4.865, 1.842, 19.923], [0.748, 5.354, 23.643], [8.08, 1.681, 16.073], [8.438, 5.352, 23.695], [4.629, 5.349, 22.167], [3.722, 5.16, 18.31], [6.0, 1.853, 23.639], [4.837, 8.911, 20.02], [10.119, 5.35, 20.041], [8.63, 5.34, 17.894], [0.181, 3.789, 14.375], [8.768, 0.1, 21.886], [0.794, 0.099, 21.696], [6.043, 0.099, 21.685], [8.749, 8.818, 18.253], [9.88, 5.353, 22.171], [7.505, 10.462, 17.956], [0.212, 5.462, 13.706], [2.412, 3.268, 18.327], [7.068, 0.485, 13.955], [1.0, 2.931, 12.05], [10.124, 9.942, 14.984], [0.182, 1.024, 15.577], [5.963, 6.208, 14.719], [7.327, 7.275, 17.759], [6.005, 7.96, 16.059], [9.021, 9.001, 16.119], [8.893, 5.959, 13.312], [7.638, 3.52, 18.001], [2.479, 7.333, 15.871], [3.106, 1.807, 15.996], [1.138, 2.98, 16.163], [5.006, 9.856, 12.028], [9.352, 10.072, 13.271], [0.863, 6.484, 15.149], [9.871, 7.019, 18.104], [4.114, 5.515, 13.173], [7.412, 5.154, 14.212]]}, "structure_after_r2SCAN": {"cell_angstrom": [10.5, 10.5, 29.0], "elements": "O O O O Si O Si O O O O O Si O O Si Si Si O Si Si O O O Si O Si O O Si O O O Si O O O O O Si Si O O Si O O O O O Si Si O O O O O O Si Si O Si O O O Si Si O O Si O O Si O O Hf Hf O O O O O O O O O Hf Hf O Hf O Hf Hf Hf Hf O O Hf O Hf O O O O O O O O Hf Hf O Hf Hf Hf O O O Hf O O O O O O Hf O Hf O O O O O O Hf Hf O O O Hf O O O O Hf Hf O Ta O O Ca Ta O O O Ca O O O Ta O Ca O O O O Ca Ta", "tags": "1011000011011110101110010000111011011111000100010111010000001110010100101121121211222112121112222122121112122222112222212112111112122121111222121111111111111111111111", "positions_angstrom": [[5.164, 7.752, 10.408], [8.443, 6.073, 7.843], [7.07, 3.33, 14.054], [7.188, 9.025, 12.102], [9.724, 2.888, 8.324], [2.887, 0.908, 8.028], [4.263, 3.494, 6.996], [10.034, 6.24, 5.833], [0.982, 8.737, 10.045], [2.334, 10.073, 12.264], [4.219, 4.968, 6.33], [10.153, 6.599, 10.128], [3.144, 1.946, 9.339], [4.964, 5.291, 10.087], [3.74, 3.919, 13.909], [7.697, 0.242, 5.854], [3.72, 0.419, 11.926], [8.454, 5.959, 6.21], [7.805, 1.043, 11.51], [3.954, 2.452, 14.441], [6.846, 1.921, 14.789], [3.634, 6.554, 8.191], [2.22, 6.694, 6.027], [9.002, 3.45, 11.743], [1.938, 1.7, 6.942], [7.77, 4.581, 5.619], [6.352, 8.117, 6.113], [4.83, 7.526, 5.969], [7.741, 5.604, 10.161], [7.757, 10.463, 12.666], [6.75, 3.201, 10.328], [3.028, 2.708, 6.24], [8.908, 8.882, 9.085], [9.11, 5.684, 9.279], [8.655, 2.882, 7.137], [9.089, 2.006, 9.528], [5.305, 2.013, 15.336], [0.948, 5.644, 11.748], [1.898, 2.447, 10.158], [8.169, 2.473, 10.813], [7.491, 9.409, 8.497], [9.236, 10.458, 5.41], [0.541, 7.594, 7.928], [1.813, 8.822, 13.128], [6.641, 9.567, 5.381], [3.904, 3.24, 8.589], [10.012, 4.357, 8.959], [6.531, 9.843, 9.728], [6.643, 8.289, 7.696], [4.121, 6.658, 9.73], [6.442, 4.767, 10.65], [2.885, 7.699, 13.672], [7.672, 0.173, 7.488], [0.708, 7.942, 12.311], [0.144, 10.117, 7.695], [0.609, 8.67, 5.526], [5.844, 3.1, 6.825], [0.024, 8.908, 8.776], [0.727, 7.261, 6.327], [7.322, 1.73, 5.302], [1.06, 7.182, 10.786], [3.84, 1.422, 13.184], [2.724, 6.88, 10.569], [1.306, 0.767, 5.77], [0.179, 10.134, 6.065], [5.93, 9.068, 10.998], [0.671, 2.4, 7.743], [6.206, 5.043, 12.225], [3.73, 6.478, 6.594], [7.495, 7.1, 5.567], [3.972, 1.063, 10.469], [7.357, 3.101, 6.208], [4.584, 5.226, 19.731], [9.858, -0.008, 17.611], [6.952, 7.149, 22.921], [0.526, 3.842, 19.206], [4.669, 0.097, 17.626], [8.1, 1.899, 23.348], [2.189, 0.48, 18.145], [8.426, 3.65, 21.536], [7.176, 1.836, 19.518], [9.738, 8.91, 19.655], [2.85, 5.395, 23.346], [0.452, 3.646, 21.343], [0.413, 8.898, 23.301], [0.57, 10.511, 19.215], [8.454, 1.75, 17.84], [8.101, 8.897, 23.349], [6.04, 3.609, 19.23], [5.701, 3.651, 21.336], [3.277, 9.065, 18.058], [3.618, 1.858, 17.568], [0.521, 7.23, 19.164], [6.952, 3.649, 22.922], [2.856, 8.902, 23.345], [5.66, 8.9, 23.29], [4.292, 8.901, 21.815], [9.985, 3.907, 17.5], [9.544, 8.9, 21.826], [2.855, 1.9, 23.344], [7.023, 5.516, 19.133], [3.171, 3.649, 21.528], [7.058, 8.846, 19.547], [4.087, 7.09, 18.138], [1.78, 8.839, 19.517], [3.176, 7.15, 21.536], [3.762, 8.591, 16.037], [4.291, 1.901, 21.815], [6.955, 0.148, 22.922], [0.411, 1.901, 23.303], [9.543, 1.9, 21.828], [1.705, 3.648, 22.925], [5.953, 0.141, 19.267], [1.102, 9.296, 14.549], [8.424, 7.152, 21.53], [5.655, 5.4, 23.293], [1.705, 7.149, 22.926], [5.702, 7.148, 21.334], [0.454, 7.152, 21.342], [1.735, 5.594, 19.107], [3.175, 0.152, 21.528], [2.837, 5.668, 16.14], [8.008, 5.379, 15.705], [1.71, 0.149, 22.927], [4.727, 3.647, 17.644], [5.848, 7.198, 19.176], [1.533, 7.942, 17.256], [10.077, 1.926, 19.494], [4.562, 1.898, 19.594], [0.408, 5.404, 23.294], [8.009, 1.658, 15.865], [8.098, 5.402, 23.345], [4.289, 5.399, 21.817], [3.405, 5.16, 18.063], [5.659, 1.902, 23.289], [4.534, 9.022, 19.688], [9.768, 5.391, 19.692], [8.432, 5.336, 17.625], [0.226, 4.122, 13.864], [8.428, 0.149, 21.536], [0.454, 0.148, 21.346], [5.703, 0.148, 21.336], [8.383, 8.844, 17.923], [9.539, 5.402, 21.821], [7.293, 10.599, 17.751], [-0.069, 5.855, 13.366], [2.166, 3.3, 18.117], [6.794, 0.531, 13.872], [0.669, 3.31, 11.638], [9.956, 10.213, 15.111], [0.053, 1.391, 15.39], [5.815, 6.509, 14.346], [6.835, 7.556, 17.379], [6.135, 8.512, 15.389], [8.519, 9.119, 15.807], [8.598, 6.214, 13.167], [7.463, 3.511, 17.758], [2.32, 7.378, 15.632], [2.894, 2.113, 15.666], [0.985, 3.369, 15.78], [4.866, 9.779, 11.982], [9.214, 10.264, 13.383], [0.629, 6.692, 14.881], [9.535, 7.099, 17.782], [4.073, 5.742, 12.792], [7.161, 5.266, 13.994]]}, "run_times": ["melt and quench of 2 cells with the learned potential PET-MAD, 64 runs (166 atoms): 2,098 to 5,606 s each on 4 vCPUs (AMD EPYC, Intel Xeon).", "r²SCAN relaxation, 128 runs (166 atoms): 123 to 838 s each on 16 vCPUs (AMD EPYC, Intel Xeon).", "HSE06 single point, 4 runs (166 atoms): 647 to 908 s each on 16 vCPUs (AMD EPYC, Intel Xeon)."]}